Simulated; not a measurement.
{"formula": "CaScPu2O8", "space_group": "P2", "property": "orbital make-up of the electronic states", "method": {"name": "r²SCAN+U (U = 1 eV on Pu), with Löwdin's projections of the states", "program": "dft", "known_error": "We haven't tested it with a U on an f shell, and without a U another choice of orbitals often changes a share by 10 to 60% of itself, and typically moves a centre by 0.1 eV, or by 0.3 for an early metal's d and 0.7 for a metal's p."}, "notes": ["The DFT code projects the states on free atoms' orbitals, made orthogonal by Löwdin's method, and our own script averages over energy, so counts and shares are approximate.", "A shell's centre is the mean energy of the middle 80% of its filled states, over all its element's atoms, and its marks are the means around their 10% and 90% points. Its count includes its share of the bonds, so a formally empty shell has one too.", "What a shell has below the lowest energy that is counted, as in the 2s bands of N, O and F, is left out, so its count can be short.", "Energies are from the valence-band top, and states are counted down to −12 eV. A shell may have gaps between its marks, so its centre is a mean and needn't be a level. Weight in a distant band can pull a mark far out, and the centre too.", "The U lowers the filled states of the shell that it acts on and raises the empty ones, so these figures depend on its size.", "In reality the 5f states of Pu are much changed by spin–orbit coupling and by correlation, which are left out, so their figures are only a rough guide.", "The shares of the highest filled and the lowest empty state are means over any states that are degenerate with them. Those within 0.3 eV can differ, since a flatter band nearby can outweigh that state.", "The rest of the states lies in shells that aren't named, such as most elements' outer s, or in no orbital, as between the atoms. Most metals' empty p shells aren't projected on, so their neighbours' counts and shares take in part of that weight.", "The empty d shell of Ca is projected on for the shares, and not for the counts.", "The d shells of Ca, Sc and Pu are wide enough to take in part of the neighbours' states, so their weight in the filled states can be too high.", "The remaining notes are on the crystal's structure and ground state.", "r²SCAN+U can choose the wrong magnetic order, or give one to a crystal that really has none.", "With a U, an order of the f orbitals can distort a crystal far more than it really does."], "caution": "The crystal's structure or ground state is in some doubt; see the notes after the results.", "values": {"filled_shells": {"Sc 3d": {"electrons_per_atom": 1.1, "centre_eV": -3.46, "lower_mark_eV": -4.6, "upper_mark_eV": -1.7}, "Pu 6d": {"electrons_per_atom": 1.5, "centre_eV": -3.81, "lower_mark_eV": -4.7, "upper_mark_eV": -2.3}, "Pu 5f": {"electrons_per_atom": 4.7, "centre_eV": -2.09, "lower_mark_eV": -3.6, "upper_mark_eV": -0.6}, "O 2p": {"electrons_per_atom": 4.7, "centre_eV": -2.84, "lower_mark_eV": -4.4, "upper_mark_eV": -1.3}}, "shares_within_0.3_eV_of_the_valence_band_top_percent": {"Pu 5f": 55, "O 2p": 40, "Sc 3d": 1, "Ca 3d": 1, "the rest": 3}, "shares_within_0.3_eV_of_the_conduction_band_bottom_percent": {"Pu 5f": 72, "O 2p": 22, "Pu 6d": 1, "Sc 3d": 1, "Ca 3d": 1, "the rest": 3}, "shares_of_the_highest_filled_state_percent": {"O 2p": 49, "Pu 5f": 48, "the rest": 2}, "shares_of_the_lowest_empty_state_percent": {"Pu 5f": 72, "O 2p": 18, "Pu 6d": 4, "Sc 3d": 2, "Ca 3d": 1, "the rest": 3}, "other_spins_edge_below_the_valence_band_top_eV": 0.84, "other_spins_edge_above_the_conduction_band_bottom_eV": 1.03, "top_and_bottom_have_opposite_spins": false}, "structure": {"cell": {"a": 4.819, "b": 6.983, "c": 4.897, "beta": 92.3}, "sites": [["Ca", "1a", 0, 0, 0], ["Sc", "1a", 0, 0.5, 0], ["Pu", "1d", 0.5, 0.253, 0.5], ["Pu", "1d", 0.5, 0.7465, 0.5], ["O", "2e", 0.1977, 0.7313, 0.2106], ["O", "2e", 0.2032, 0.2667, 0.2136], ["O", "2e", 0.3101, 0.4925, 0.7032], ["O", "2e", 0.3282, 0.0089, 0.6845]], "relaxed_in": "r²SCAN+U (U = 1 eV on Pu)", "starting_structure": "a calculated one from the Alexandria database"}, "ground_state": {"method": "r²SCAN+U", "program": "dft", "energy_above_hull_meV_per_atom": 106, "magnetic_order": "ferromagnetic", "kind_of_order_is_decided_in_this_method": false}, "notes_on_the_results": {"notes": ["The remaining notes are on the crystal's structure and ground state.", "The crystal's structure is within 0.1 Å of space group Cmm2.", "The crystal's relaxation began in space group Cmmm with 12 atoms in the primitive cell, and didn't keep that symmetry.", "The ground state's moments on plutonium are the spins alone, without the orbital moments that spin–orbit coupling brings. The real moments on plutonium, and their order, may be quite different, or they may vanish.", "The magnetic order is undecided, since an order that lay near or below parallel spins in rougher runs has no final run on this structure.", "The electrons with a U may settle in several states, and this is the lowest that a search found in this cell."]}, "run_times": {"this_property": ["r²SCAN+U single point with density of states, 2 runs (24 atoms, 90 k-points, 576-point k-mesh for the density of states, spin-polarised): 6.7 to 7.8 min each on 16 vCPUs (Intel Xeon).", "Of these, the runs added for the analysis of the shells (methods run: r²SCAN+U) used 1.8 vCPU-hours.", "Of these, the runs added for the analysis of the band edges (methods run: r²SCAN+U) used 2.1 vCPU-hours.", "A calculation may also rest on runs that weren't added for it."]}}